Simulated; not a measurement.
{"formula": "Sr2ZnP2", "space_group": "Ibam", "property": "point defect", "of": {"defect": "Al on Zn's site"}, "method": {"name": "r²SCAN+rVV10 supercell at one k-point, searched from several starting structures in PBEsol, corrected for its size, and set against HSE06's band edges", "program": "VASP 6.6.1, with our DFT code for the band edges and the permittivity, and pydefect 0.10.1 for the correction"}, "notes": ["Charges from +1 to −1 were calculated, in a supercell of 50 atoms whose images lie 11.6 Å apart. There, at one mean-value k-point, away from Γ, VASP relaxed seven defect structures with PBEsol, and then, with r²SCAN+rVV10, the best at each charge that the defect held. A relaxation stops, often at its first step in the second functional, once it is predicted to gain under 4 meV more in the first or 8 meV in the second, and that gain is counted. One that runs out of steps may have up to 50 meV left. The size correction (after Kumagai and Oba) uses a static permittivity of 14 to 21 by axis.", "Only the nearest neighbours are listed, so longer bonds may be left out."], "caution": "Some of these results are doubtful; see the notes after them.", "values": {"host_band_gap_eV": 1.4, "stable_charges": [1, 0], "transition_levels": [{"charges": "+1/0", "above_valence_band_eV": 1.37, "below_conduction_band_eV": 0.03, "kind": "shallow donor"}], "formation_energy_with_fermi_level_at_valence_band_top_eV": {"+1": -0.6, "0": 0.77}, "formation_energy_with_fermi_level_in_mid_gap_eV": 0.1, "growth_for_these_energies": {"favours_the_defect": "most", "chemical_potentials_from_elements_at_0_K_eV": {"Al": -0.6, "Zn": -0.12}, "in_equilibrium_with": ["solid Sr₄Zn₅₁ from the Materials Project", "solid Sr₃AlP₃ (structure by analogy)", "solid Sr₃Al₂P₄ from the Materials Project"]}}, "structure": {"cell": {"a": 6.443, "b": 12.456, "c": 6.173}, "sites": [["Sr", "8j", 0.1912, 0.3594, 0], ["Zn", "4a", 0, 0, 0.25], ["P", "8j", 0.2089, 0.1109, 0]], "relaxed_in": "r²SCAN+rVV10", "starting_structure": "a calculated one from the Open Quantum Materials Database"}, "ground_state": {"method": "r²SCAN+rVV10", "program": "our DFT code", "energy_above_hull_meV_per_atom": 0, "magnetic_order": "none"}, "notes_on_the_results": {"notes": ["Aligned by the mean electrostatic potential, HSE06's valence-band top lies 0.27 eV below r²SCAN+rVV10's, and its conduction-band bottom 0.14 eV above r²SCAN+rVV10's, whose gap is 0.99 eV with the supercell's settings. Unless it is said below, a deep level stays put while those edges move, so its depth changes by that edge's shift.", "The level (+1/0) is shallow: no deeper state of its electron was found by a search that began in PBEsol, and a hydrogen-like model with a calculated band mass of 0.61 free-electron masses binds it by roughly 0.028 eV.", "At a charge of +1, it has 4 P at 2.41 Å, where Zn had 4 P at 2.47 Å.", "At a charge of −1 the extra electrons spread widely from each of the search's usual starting structures that settled in PBEsol, whose conduction band lies too low. So two distorted starting structures were relaxed again at a k-point where that band lies 0.49 eV higher. None gave a settled structure with those electrons localised in the gap. A DX centre isn't ruled out.", "With the Fermi level less than 0.60 eV above the valence-band top its energy is below zero, so it would form until it had pushed the Fermi level back.", "The remaining notes are on the crystal's structure and ground state.", "At its size, the gap in r²SCAN+rVV10 is typically 20 to 40% too narrow, by our tests, and can be under half the real one."], "on_the_method": {"known_error": "Twenty donors' levels were 0.15 eV from measured ones on average, but the seven deeper than 0.1 eV were 0.4 off and the worst 1.4; formation energies were 0.5 eV off for Schottky and Frenkel pairs, nearly all in halides, and a like calculation of neutral oxygen vacancies was 0.8 eV off."}}, "run_times": {"this_property": ["Our DFT code, r²SCAN single point, 2 runs (10 atoms): 10 s (36 k-points) and 14 s (147 k-points) on 4 vCPUs (AMD EPYC).", "Our DFT code, r²SCAN single point with band energies, 2 runs (10 atoms, 36 k-points): 8 s (bands at 8 k-points) and 21 s (bands at 63 k-points) on 4 vCPUs (AMD EPYC).", "Our DFT code, HSE06 single point with band energies (10 atoms, 75 k-points, bands at 1 k-point): 2.1 min on 16 vCPUs (Intel Xeon).", "Our DFT code, r²SCAN single point with band energies (10 atoms, 75 k-points, bands at 4 k-points): 10 s on 4 vCPUs (Intel Xeon).", "Our DFT code, r²SCAN DFPT Γ-point phonons, permittivity and Born charges with their ground state (10 atoms, 96 k-points, further k-points of its own for the field's response): 40 s on 16 vCPUs (Intel Xeon).", "pydefect, finite-size charge corrections, 6 runs: 1 s each on 4 vCPUs (AMD EPYC), summing to 6 s.", "Its runs, timed or not, include those on the perfect crystal, and any on an element, but not those behind its hull of competing phases."]}}